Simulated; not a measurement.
{"formula": "RhSb3", "space_group": "Im-3", "property": "a calculation that gave no result", "of": {"calculation": "the Boltzmann equation for a metal", "settings": {"spin-orbit": true, "functional": "PBEsol"}}, "method": {"name": "An attempt at harmonic phonons and their coupling to the electrons by linear response in PBEsol, with spin–orbit coupling, and then at the Boltzmann equation", "program": "dft"}, "caution": "The crystal's structure or ground state is in some doubt; see the notes after the results.", "structure": {"cell": {"a": 9.311}, "sites": [["Rh", "8c", 0.25, 0.25, 0.25], ["Sb", "24g", 0, 0.1543, 0.3397]], "relaxed_in": "r²SCAN", "starting_structure": "a measured one from the Crystallography Open Database"}, "ground_state": {"method": "r²SCAN", "program": "dft", "energy_above_hull_meV_per_atom": 0, "magnetic_order": "none"}, "notes_on_the_results": {"notes": ["It was stopped before it finished.", "The remaining notes are on the crystal's structure and ground state.", "The ground state's bands, in r²SCAN, touch or overlap only slightly, and that functional can close a real gap."]}, "run_times": {"this_calculation": ["PBEsol single point, 2 runs (16 atoms): 8 s (3×3×3 k-mesh) and 19 s (6×6×6 k-mesh) on 4 vCPUs (Intel Xeon).", "PBEsol relaxation (16 atoms, 5×5×5 k-mesh, 5 steps): 17 s on 16 vCPUs (Intel Xeon).", "PBEsol+SOC DFPT electron–phonon coupling with its ground state, Boltzmann resistivity and Eliashberg equations, unfinished (16 atoms, 4×4×4 k-mesh, 2×2×2 q-mesh): 20 h on 60 vCPUs (Intel Xeon).", "Together these used 1200 vCPU-hours."]}}